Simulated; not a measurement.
{"fragment": "SiH2OCH(CH2N(CH3)2)(CH3)", "formula": "SiC5H14NO", "face": "NiSi(111)", "about": "Part of a network of reactions for the thermal atomic layer deposition of NiSi on itself. The slab was cut from the crystal at rev-vdW-DF2's lattice (a = 5.156, b = 3.364, c = 5.600 Å), and is 8.2 Å thick, with its lowest 57% of atoms held and Ni and Si outermost. In rev-vdW-DF2 it had the lowest surface energy, by only 1 to 3%, of 39 endings of 9 low-index faces that aren't polar, each in its smallest cell, at chemical potentials midway between those of the film's equilibria with its two neighbouring solids. In rev-vdW-DF2's tests of this slab with Cl, CO and an adatom, a finer k-mesh than the energies' moved an energy of adsorption by up to 0.01 eV (0.8%), a wider cell (where the site was the same) by 0.009 eV (0.7%), and more held layers by 0.03 eV (2.3%), where the percentages are of those energies' mean size.", "method": "Plane-wave PAW DFT. rev-vdW-DF2 made the structures and vibrations, from starts that learned potentials proposed, and r²SCAN+rVV10, optB88-vdW and RPBE are single points on those structures. optB88-vdW is close kin to rev-vdW-DF2, so their agreement shows little, and RPBE has no dispersion, so it binds large fragments too weakly. A star marks what is adsorbed. Each fragment is alone in its cell on a clean face, where a film that grows is crowded and rough. Energies are electronic, with no zero-point energy unless they say so. The slab is Ni42Si48, with its lowest 51 atoms held, in a cell of 1.16 nm² by 25 Å, with a dipole correction. Its k-mesh is 2×2 shifted for structures and 3×3 shifted for energies, which are extrapolated from a Gaussian smearing of 0.2 eV. Each energy had a search for lower electronic states. rev-vdW-DF2's also tested for a magnet, and the other methods have spin only where it found one. Free molecules and solids were relaxed in rev-vdW-DF2 too, in cells and meshes of their own, and each method has one cutoff for them and the slab. Atoms count as bonded within 1.22 times the sum of their covalent radii plus 0.1 Å, and hollows of different stacking aren't told apart. Wavenumbers are with the slab held still, so by the reduced mass the stretch of a bond to one of its atoms is too low, by up to about half where that atom is much the lighter.", "search": "The learned potential PET-MAD relaxed 112 starts, which were made by docking it at random sites. It then tried 96 changes to the lowest. Another learned potential relaxed 144 more starts. DFT relaxed 5 of the proposed structures.", "known_errors": ["Against 9 binding energies of H, O and small molecules on Ru, Rh and Ir, derived from measurements, the mean absolute error was 0.33 eV (29% of the mean size) in rev-vdW-DF2, 0.49 (43%) in r²SCAN+rVV10, 0.33 (29%) in optB88-vdW and 0.29 (25%) in RPBE. In rev-vdW-DF2, all of them were too strong. RPBE's error is mostly that of NH₃ and two alkanes, which it binds too weakly or not at all. In rev-vdW-DF2, 7 differences between them of over 0.2 eV (0.61 on average) were 25% off, and 100% had the right sign. So rev-vdW-DF2 missed our pass mark (0.2 eV and 25%, with differences under 50% off and 85% right in sign). Trends between faces are barely tested. No measured case had a halogen, a precursor or a large ligand, or was on Mo or a compound.", "A random 75 early fragments were searched again, about three times as hard and from another seed. In rev-vdW-DF2 that found a state over 0.1 eV lower (3% of a mean formation energy) in 6 of them, by at most 0.8 eV. The larger ones among them had had about 50 to 65 starts on PET-MAD, where later ones have 112."], "first_starts_that_became_something_else_on_PET-MAD": {"SiHOCH(CH2N(CH3)2)(CH3)* + H*": 7, "cyclo[CH(CH3)CH2N(CH3)2SiH2O]*": 3, "dmap* + SiH2*": 1, "cyclo[CH(CH3)CH2N(CH3)2SiHO]* + H*": 1, "others": 2}, "formation_energy_eV": {"reaction": "5 CH4(g) + NH3(g) + H2O(g) + SiH4(g) → SiH2OCH(CH2N(CH3)2)(CH3)* + 7.5 H2(g)", "rev-vdW-DF2": 2.16, "r²SCAN+rVV10": 2.44, "optB88-vdW": 2.07, "RPBE": 5.26, "range": "3.19 eV, 107% of their mean size (0.37 eV without RPBE)", "signs": "agree"}, "in_rev-vdW-DF2": {"bonded": "N to 1 Si; O to 1 Si; Si to 1 Ni and 1 Si", "bonds_to_the_slab_Å": {"N10–Si(s)": [2.13], "O19–Si(s)": [1.98], "Si20–Ni(s)": [2.18], "Si20–Si(s)": [2.93]}, "own_bonds_Å": {"C1–C5": 1.52, "C5–C7": 1.52, "C7–N10": 1.5, "N10–C11": 1.49, "N10–C15": 1.49, "C5–O19": 1.46, "O19–Si20": 1.8, "Si20–H21": 1.5, "Si20–H22": 1.51}, "bader_charge_e": -0.16, "bader_charges_e": {"C1": 0.02, "C5": 0.45, "C7": 0.27, "N10": -1.07, "C11": 0.27, "C15": 0.26, "O19": -1.39, "Si20": 2.04}, "work_function_eV": {"clean": 4.92, "with_it": 3.33}, "d_band_centre_of_the_bonded_atoms_when_clean_eV": -2.02, "largest_move_of_a_slab_atom_Å": 0.22, "wavenumbers_cm-1": "66 80 87 114 153 161 187 210 221 241 251 284 306 316 330 364 410 448 478 490 523 609 695 793 809 823 893 906 943 969 1001 1026 1074 1081 1122 1157 1170 1215 1278 1296 1351 1357 1370 1383 1405 1417 1424 1433 1435 1441 1441 1458 2067 2072 2889 2913 2923 2927 2939 2942 3007 3010 3011 3029 3034 3066", "poses_and_their_eV_above_it_on_the_structures_mesh": [["N to 1 Si; O to 1 Si; Si to 1 Ni and 1 Si", 0.0], ["N to 1 Si; Si to 1 Ni", 0.0], ["N to 1 Si; Si to 1 Si", 0.01], ["N to 1 Si; O to 1 Si; Si to 1 Si", 0.02], ["N to 1 Si; Si to 1 Ni and 1 Si; H to 1 Ni", 0.15]], "structure_Å": "C1 0.00 0.00 3.29; H2 0.39 -0.37 4.24; H3 -1.08 0.19 3.40; H4 0.14 -0.78 2.52; C5 0.71 1.28 2.89; H6 0.55 2.05 3.66; C7 2.21 1.04 2.73; H8 2.59 0.82 3.74; H9 2.40 0.15 2.10; N10 3.03 2.15 2.15; C11 2.64 3.49 2.67; H12 3.38 4.22 2.32; H13 2.63 3.48 3.77; H14 1.66 3.78 2.28; C15 4.44 1.90 2.58; H16 4.75 0.89 2.26; H17 4.50 1.97 3.68; H18 5.10 2.64 2.12; O19 0.12 1.85 1.68; Si20 -1.13 3.15 1.81; H21 -0.34 4.25 2.46; H22 -1.98 2.61 2.93; Si(s) 3.06 2.13 0.02; Si(s) -0.25 1.12 -0.12; Ni(s) -1.74 3.07 -0.28"}, "run_times": ["a search for a fragment's poses with the learned potential PET-MAD (112 atoms): 1,180 s on 16 vCPUs (AMD EPYC).", "relaxations with a learned potential, and not DFT (112 atoms): 31 s on one shared H100.", "rev-vdW-DF2 relaxation of a slab, 6 runs (90 to 112 atoms): 40 to 370 s each on 16 vCPUs (AMD EPYC, Intel Xeon).", "rev-vdW-DF2 single point on a slab, with a search for lower electronic states, 4 runs (90 to 112 atoms): 27 to 494 s each on 16 vCPUs (AMD EPYC).", "r²SCAN+rVV10 single point on a slab, with a search for lower electronic states, 2 runs (90 to 112 atoms): 126 to 273 s each on 16 vCPUs (AMD EPYC).", "optB88-vdW single point on a slab, with a search for lower electronic states, 2 runs (90 to 112 atoms): 44 to 134 s each on 16 vCPUs (AMD EPYC).", "RPBE single point on a slab, with a search for lower electronic states, 2 runs (90 to 112 atoms): 29 to 77 s each on 16 vCPUs (AMD EPYC).", "rev-vdW-DF2 force constants of an adsorbate by finite differences in the DFT code, 4 runs (112 atoms): 686 to 1,205 s each on 16 vCPUs (AMD EPYC, Intel Xeon)."]}